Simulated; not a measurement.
{"formula": "TiW(PO4)3", "space_group": "R3c", "property": "electronic permittivity and Born charges", "method": {"name": "HSE06 perturbation theory, with the ions held, on the structure from r²SCAN+U (U = 1.4 eV on Ti and 3 eV on W), in its magnetic order", "program": "dft", "known_error": "In our tests of HSE06 on 15 magnetic insulators, beside four in which it gave no value or didn't finish, the electronic permittivity was typically 6% from the measured one, and no crystal's mean error was much over 10%, except in two compounds of Eu, whose values were 20 and 51% too high, but no tested crystal had a moment on a 4d or 5d metal."}, "notes": ["The indices and the reflectance, at normal incidence, hold well below the gap and above the vibrations, and the polarisability is by Clausius and Mossotti's relation. A single permittivity is a mean over directions, and the single index and the reflectance follow from the mean electronic permittivity. The principal indices are listed lowest first, and the birefringence is their spread.", "Tensors have x along a and y in the plane of a and b, and a Born tensor is that of the atom at its site's listed position, with a row for each direction of the field. An element's sites are numbered in the structure's order.", "The values leave out spin–orbit coupling.", "The remaining notes are on the crystal's structure and ground state.", "The gap in r²SCAN+U may be too narrow, but a U on Mo or W can also open a gap in a crystal that is really a metal.", "The magnetic orders were compared without spin–orbit coupling, which is strong on W, and can change which is lowest.", "r²SCAN+U can choose the wrong magnetic order, or give one to a crystal that really has none.", "A U can give moments to a compound with one d electron that really has none, as it does the metal SrVO₃, and VO₂, whose ions really pair."], "caution": "Some of these results are doubtful; see the notes after them.", "values": {"electronic_permittivity": 3.36, "refractive_index": 1.83, "principal_refractive_indices": [1.804, 1.847, 1.847], "birefringence": 0.043, "reflectance_below_the_gap": 0.086, "electronic_polarisability_Å3_per_formula_unit": 24.3, "electronic_permittivity_tensor": [[3.41, 0, 0], [0, 3.41, 0], [0, 0, 3.26]], "born_charges_e": [{"site": "Ti", "mean": 6.2, "tensor": [[6.32, -0.32, 0], [0.32, 6.32, 0], [0, 0, 5.97]]}, {"site": "W", "mean": 6.83, "tensor": [[7.02, 0.1, 0], [-0.1, 7.02, 0], [0, 0, 6.47]]}, {"site": "P", "mean": 4.96, "tensor": [[5.12, -0.2, 0.29], [-0.37, 5.26, -0.03], [1.48, 0.69, 4.5]]}, {"site": "O1", "mean": -2.23, "tensor": [[-1.69, 0.83, 0.85], [0.76, -2.47, -1.41], [0.53, -1.28, -2.52]]}, {"site": "O2", "mean": -2.49, "tensor": [[-1.66, 0.93, 0.47], [1.23, -4.08, -1.45], [0.83, -1.7, -1.74]]}, {"site": "O3", "mean": -2.2, "tensor": [[-1.65, -0.87, -0.97], [-0.72, -2.32, -1.52], [-0.68, -1.46, -2.64]]}, {"site": "O4", "mean": -2.39, "tensor": [[-1.63, -1.11, -0.52], [-1.02, -3.79, -1.08], [-0.77, -1.47, -1.74]]}]}, "structure": {"cell": {"a": 8.646, "c": 21.452}, "sites": [["Ti", "6a", 0, 0, 0.0001], ["W", "6a", 0, 0, 0.2197], ["P", "18b", 0.0035, 0.2866, 0.1098], ["O", "18b", 0.0223, 0.1931, 0.0533], ["O", "18b", 0.0278, 0.1967, 0.7716], ["O", "18b", 0.1568, 0.4665, 0.8363], ["O", "18b", 0.1662, 0.4708, 0.1163]], "relaxed_in": "r²SCAN+U (U = 1.4 eV on Ti and 3 eV on W)", "starting_structure": "a calculated one from the Materials Project"}, "ground_state": {"method": "r²SCAN+U", "program": "dft", "energy_above_hull_meV_per_atom": 7, "magnetic_order": "antiferromagnetic"}, "notes_on_the_results": {"notes": ["The structure's stability wasn't tested in HSE06. In r²SCAN+U a vibration at Γ is imaginary, at 245i cm⁻¹."]}, "run_times": {"this_property": ["HSE06 single point (34 atoms, 2×2×2 k-mesh, spin-polarised): 1.9 min on 16 vCPUs (AMD EPYC).", "HSE06 DFPT permittivity and Born charges with their ground state (34 atoms, 2×2×2 k-mesh, further k-points of its own for the field's response, spin-polarised): 4.4 min on 32 vCPUs (Intel Xeon).", "Together these used 2.9 vCPU-hours."]}}